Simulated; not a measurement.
{"material": "amorphous Al₆₈Hf₂₇La₅ oxide", "nominal_atomic_percent": {"Al": 25.81, "Hf": 10.25, "La": 1.9, "O": 62.05}, "how_its_cells_were_made": "The learned potential PET-MAD-S 1.6 cooled 6 melts of about 101 atoms (starting temperature 3800 to 4400 K) at 83 to 96 K/ps, with its pressure corrected to DFT's, to 45% of their starting temperature, and then to 300 K in a few ps. VASP, in r²SCAN+rVV10 without spin, then relaxed each glass's atoms and volume at 0 K. Springs kept the hot anions from pairing. So fast a quench leaves more disorder than a real glass has, and the composition may really crystallise or unmix.", "cells": 6, "density": {"method": "The volume that VASP's r²SCAN+rVV10 gave after the learned potential's quench.", "known_error": "It was 4% from the measured density (root mean square) in 45 oxide glasses and dense films.", "g_per_cm3": 5.49}, "thermal_conductivity": {"method": "Calculated by the harmonic theory of Allen and Feldman, in r²SCAN+rVV10 without spin, by our plane-wave PAW DFT code. That relaxed each cell's atoms again at its volume, to 0.003 eV/Å, and found its force constants by perturbation theory, at 500 eV and Γ. They were interpolated to 4×4×4 wavevectors, with the long-ranged forces of the Born charges. A mode's diffusivity sums its couplings to the others by the heat flux, and we gave that sum's delta function a Gaussian's standard deviation of 1.3 to 1.4 meV, which is four spacings of the lower half of the modes. The modes have Bose–Einstein statistics, and the structure is frozen at every temperature. Anharmonicity, the long free paths of sound waves, any electrons' heat and a film's interfaces are left out.", "known_error": "It usually reads low, and it failed its check on films. For about 55 bulk oxide glasses at room temperature, it gave a median 0.8 of the measured value, and 0.65 to 1.1 for eight in ten. About a quarter of those were measured as diffusivities, which we multiplied by our own heat capacities. For 19 oxide and nitride films the median was 0.8 too, but that range was 0.5 to 1.6, and it predicted the changes between one laboratory's films no better than assuming none. In–Zn and In–Ga–Zn oxides read 0.45 to 0.75, and no oxide of Hf or Zr could be checked. Other temperatures are nearly unchecked, and the cold values can be much lower still, as Si₃N₄'s was at 100 K.", "numerical_tests": "In tests on three to fourteen oxide cells each, other k-points, a higher cutoff or HSE06 moved the value at 300 K by under 2%. Twice the atoms moved Al₂O₃'s by 2%, and SiO₂'s by −1 ± 8%. VASP's force constants, with our own sum, agreed within 3% in two cells.", "at_300_k_w_per_m_k": 1.01, "its_standard_error_over_the_cells": 0.02, "by_cell_at_300_k_w_per_m_k": {"1": 1.02, "2": 0.947, "3": 0.967, "4": 1.08, "5": 1.05, "6": 1.0}, "thermal_diffusivity_at_300_k_mm2_per_s": 0.407, "by_temperature_w_per_m_k": {"100 K": 0.402, "150 K": 0.617, "200 K": 0.787, "250 K": 0.916, "300 K": 1.01, "400 K": 1.13, "500 K": 1.2, "600 K": 1.25}}, "minimum_thermal_conductivity": {"method": "Cahill and Pohl's formula, for comparison, with the speeds of sound from Voigt's averages of VASP's r²SCAN+rVV10 elastic constants. For those a learned potential proposed how the ions follow a strain.", "known_error": "For about 75 oxides and nitrides, the value at 300 K was a median 1.0 times the measured one, and 0.7 to 1.6 for eight in ten. Such cells' Young's moduli average about a fifth under the measured ones, so the speeds are probably a tenth low.", "longitudinal_and_transverse_speeds_km_per_s": [5.99, 3.15], "at_300_k_w_per_m_k": 1.1, "at_high_temperature_w_per_m_k": 1.3}, "thermodynamics": {"method": "Our harmonic sums over the same r²SCAN+rVV10 modes of our DFT code, at constant volume.", "known_error": "They weren't checked against measurements. They leave out anharmonicity, expansion, the glass transition and the configurational entropy.", "heat_capacity_j_per_g_k": {"100 K": 0.155, "150 K": 0.252, "200 K": 0.335, "250 K": 0.401, "300 K": 0.453, "400 K": 0.522, "500 K": 0.563, "600 K": 0.589}, "vibrational_entropy_at_300_k_j_per_k_and_mole_of_atoms": 16.0, "zero_point_energy_mev_per_atom": 81.7}, "vibrations": {"method": "Our sums over the same harmonic r²SCAN+rVV10 modes and Allen–Feldman diffusivities of our DFT code, with the cells pooled. A participation ratio is 1 where all atoms share a mode's energy equally.", "known_error": "They weren't checked against measurements. In four cells of various glasses, VASP's wavenumbers agreed within about 5 cm⁻¹ (root mean square). So small a cell describes the lowest band poorly, and overstates a localised mode's participation ratio.", "columns": ["per cent of the modes", "their mean diffusivity in mm²/s", "per cent of the conductivity at 300 K", "their mean participation ratio at Γ", "per cent of the infrared intensity at Γ, by the Born charges of every cell"], "by_wavenumber_per_cm": {"0 to 100": [6.0, 0.619, 13.3, 0.14, 0.9], "100 to 200": [13.0, 0.423, 18.9, 0.3, 3.7], "200 to 300": [14.2, 0.439, 19.8, 0.45, 8.7], "300 to 400": [14.2, 0.433, 17.5, 0.45, 12.2], "400 to 500": [13.1, 0.38, 12.3, 0.42, 16.6], "500 to 600": [11.9, 0.343, 8.4, 0.37, 17.6], "600 to 700": [10.3, 0.289, 5.0, 0.33, 18.2], "700 to 800": [8.7, 0.25, 2.9, 0.25, 11.3], "800 to 900": [6.4, 0.231, 1.6, 0.17, 7.7], "900 to 1000": [1.9, 0.166, 0.3, 0.07, 2.4], "1000 to 1100": [0.3, 0.054, 0.0, 0.02, 0.6]}}, "dielectric_response": {"method": "Perturbation theory in r²SCAN+rVV10 by our DFT code, on a shifted 2×2×2 mesh, with the ions' part from the harmonic modes at Γ. One soft mode can dominate that part in a cell, so these are medians over every cell.", "known_error": "These weren't themselves checked against measurements. In 356 oxide cells both constants were a median 2% above those of a method in VASP, whose static constant erred by about 25% against measured oxides. That one was 1.6 to 1.8 times too high for five of nine films with much La or Zr, and only 0.4 to 0.6 of the four highest measured constants, those of Nb₂O₅, SrTa₂O₆, LaLuO₃ and a bismuth borate.", "electronic_dielectric_constant": 3.39, "static_dielectric_constant": 13.1, "mean_born_charges_e": {"Al": 2.88, "Hf": 4.6, "La": 4.1, "O": -2.08}}, "run_times": ["r²SCAN+rVV10 relaxation, perturbation theory with a field and Allen–Feldman sums in our DFT code, 6 runs (100 to 103 atoms): 463 to 591 s each on 16 vCPUs (AMD EPYC)."]}